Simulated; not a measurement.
{"formula": "Ba2BiTe", "space_group": "Cmcm", "property": "orbital make-up of the electronic states", "method": {"name": "r²SCAN+rVV10, with Löwdin's projections of the states", "program": "our DFT code", "known_error": "In our tests on 61 crystals, our DFT code and VASP agreed within 0.05 eV on a centre and 1 point on a share nine times in ten, but another choice of orbitals often changes a share by 10 to 60% of itself, and typically moves a centre by 0.1 eV, or by 0.3 for an early metal's d and 0.7 for a metal's p."}, "notes": ["Our DFT code projects the states on free atoms' orbitals, made orthogonal by Löwdin's method, and our own script averages over energy, so counts and shares are approximate.", "A shell's centre is the mean energy of the middle 80% of its filled states, over all its element's atoms, and its marks are the means around their 10% and 90% points. Its count includes its share of the bonds, so a formally empty shell has one too.", "Energies are from the Fermi level, and states are counted down to −17 eV. A shell may have gaps between its marks, so its centre is a mean and needn't be a level. Weight in a distant band can pull a mark far out, and the centre too.", "Densities of states are of both spins, and are converged to about 5%, except beside narrow peaks and in dips. Those at the Fermi level are averaged over about 0.1 eV, so beside a steep edge they take in its tail.", "The rest of the states lies in shells that aren't named, such as most elements' outer s, or in no orbital, as between the atoms. Most metals' empty p shells aren't projected on, so their neighbours' counts and shares take in part of that weight.", "The empty d shell of Ba is projected on for the shares, and not for the counts.", "The d shell of Ba is wide enough to take in part of the neighbours' states, so its weight at the Fermi level can be too high.", "These states are calculated without spin–orbit coupling, which would split Ba 5p, Bi 6p and Te 5p.", "The remaining notes are on the crystal's structure and ground state.", "r²SCAN+rVV10 can give a metal moments that are too large, or that the real one lacks, and can choose the wrong order."], "caution": "The crystal's structure or ground state is in some doubt; see the notes after the results.", "structure": {"cell": {"a": 4.97, "b": 27.119, "c": 5.074}, "sites": [["Ba", "4c", 0, 0.0611, 0.25], ["Ba", "4c", 0, 0.3159, 0.25], ["Bi", "4c", 0, 0.4546, 0.25], ["Te", "4c", 0, 0.1878, 0.25]], "relaxed_in": "r²SCAN+rVV10", "starting_structure": "a calculated one from the Alexandria database"}, "values": {"filled_shells": {"Ba 5p": {"electrons_per_atom": 6.0, "centre_eV": -14.13, "lower_mark_eV": -14.4, "upper_mark_eV": -13.7}, "Bi 6s": {"electrons_per_atom": 1.9, "centre_eV": -10.35, "lower_mark_eV": -11.4, "upper_mark_eV": -9.3}, "Bi 6p": {"electrons_per_atom": 4.3, "centre_eV": -1.79, "lower_mark_eV": -3.3, "upper_mark_eV": -0.5}, "Te 5s": {"electrons_per_atom": 1.9, "centre_eV": -10.96, "lower_mark_eV": -11.8, "upper_mark_eV": -10.8}, "Te 5p": {"electrons_per_atom": 5.4, "centre_eV": -2.65, "lower_mark_eV": -3.3, "upper_mark_eV": -2.2}}, "states_at_the_fermi_level_per_eV_per_atom": 0.1, "mean_states_per_eV_per_atom_in_ranges_from_the_fermi_level": {"−1.5 to 0 eV": 0.33, "−0.3 to 0 eV": 0.21, "0 to 0.3 eV": 0.43, "0 to 1.5 eV": 0.36}, "shares_at_the_fermi_level_percent": {"Bi 6p": 57, "Ba 5d": 30, "Bi 6s": 2, "Te 5p": 2, "the rest": 9}, "states_at_the_fermi_level_per_eV_per_atom_of_its_element": {"Ba 5d": 0.061, "Bi 6s": 0.01, "Bi 6p": 0.23, "Te 5s": 0.001, "Te 5p": 0.007}}, "ground_state": {"method": "r²SCAN+rVV10", "program": "our DFT code", "energy_above_hull_meV_per_atom": 89, "magnetic_order": "antiferromagnetic"}, "notes_on_the_results": {"notes": ["Within 1.5 eV of the Fermi level the density of states, per eV and atom and averaged over about 0.1 eV, is highest (0.72) at −1.45 eV. Within 1.5 eV of the Fermi level it is lowest (0.089) at −0.05 eV.", "The remaining notes are on the crystal's structure and ground state.", "The ground state's bands, in r²SCAN+rVV10, touch or overlap only slightly, and that functional can close a real gap.", "Spin–orbit coupling takes the ground state's density of states at the Fermi level from 0.10 to 0.31 per eV per atom.", "The moments vanish in a run with spin–orbit coupling, so the magnetic order that is given may exist only without it."]}, "run_times": {"this_property": ["Our DFT code, r²SCAN+rVV10 single point with density of states, 2 runs (16 atoms, 84 k-points, 455-point k-mesh for the density of states, spin-polarised): 2.3 to 2.9 min each on 16 vCPUs (AMD EPYC).", "Of these, the runs added for the analysis of the shells (methods run: r²SCAN+rVV10) used 46 vCPU-minutes.", "Of these, the runs added for the analysis of the Fermi level (methods run: r²SCAN+rVV10) used 36 vCPU-minutes.", "A calculation may also rest on runs that weren't added for it."]}}